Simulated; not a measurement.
{"formula": "BaLaO", "space_group": "P4/nmm", "property": "phonon spectrum", "method": {"name": "harmonic phonons by finite displacements in r²SCAN+rVV10", "program": "The DFT code for the forces and phonopy 4.13 for the interpolation, with our own scripts for the force constants and sums", "known_error": "Our tests against measurement had no spectrum whose electrons changed their state."}, "notes": ["The remaining notes are on the crystal's structure and ground state.", "Without a U, r²SCAN+rVV10 can turn an insulating oxide or halide with moments into a metal.", "r²SCAN+rVV10 can give a metal moments that are too large, or that the real one lacks, and can choose the wrong order."], "caution": "Some of these results are doubtful; see the notes after them.", "structure": {"origin_choice": 2, "cell": {"a": 4.183, "c": 13.168}, "sites": [["Ba", "2c", 0.25, 0.25, 0.3641], ["La", "2c", 0.25, 0.25, 0.9132], ["O", "2a", 0.75, 0.25, 0]], "relaxed_in": "r²SCAN+rVV10", "starting_structure": "a calculated one from the Alexandria database"}, "values": {"has_imaginary_modes": null, "highest_frequency_cm-1": null, "mean_frequency_cm-1": null, "zero_point_energy_meV_per_atom": null, "vibrational_entropy_J_per_K_mol_atoms": null, "isochoric_heat_capacity_J_per_K_mol_atoms": null}, "ground_state": {"method": "r²SCAN+rVV10", "program": "dft", "energy_above_hull_meV_per_atom": 52, "magnetic_order": "ferromagnetic", "kind_of_order_is_decided_in_this_method": false}, "notes_on_the_results": {"notes": ["Those differ slightly, which adds to the error of any difference between the runs, and can by itself fail a check.", "The spectrum isn't settled, since shifts of the atoms by about 0.003 Å changed the energy or the moments by more than harmonic forces allow.", "So the following numbers, which the forces give all the same, don't count as values. They may be far off, and show neither that the crystal is stable nor that it would distort. They were found by frozen waves at 7 distinct wavevectors, interpolated by phonopy from a superlattice that is at least 11 Å across. The lowest mode is 62i cm⁻¹ at Γ.", "At Γ the optical modes are at 62i, 27 (×2), 39 (×2), 66, 126 (×2), 145, 167, 267, 297 (×2) and 391 (×2) cm⁻¹. The whole spectrum's top is 490 cm⁻¹.", "On the zone's boundary, where a wave doubles the cell, the lowest mode at each point is 34i cm⁻¹ at M, 27i cm⁻¹ at Z, 17 cm⁻¹ at R, 17 cm⁻¹ at A and 19 cm⁻¹ at X.", "With every imaginary mode, which is 1.0% of all, taken as a real one of the same size, the sums over the zone give a mean frequency of 165 cm⁻¹, a zero-point energy of 30.6 meV per atom, and at 298 K an entropy of 41.5 and a heat capacity of 23.0 J/(K·mol of atoms).", "The remaining notes are on the crystal's structure and ground state.", "The magnetic order is undecided, since the lowest states are too close to rank with confidence."]}, "run_times": {"this_property": ["r²SCAN+rVV10 single point (6 atoms, 400 k-points, spin-polarised): 1.9 min on 4 vCPUs (Intel Xeon).", "r²SCAN+rVV10 single point, 24 runs (spin-polarised): from 2.9 min (6 atoms, 400 k-points) to 65 min (24 atoms, 100 k-points) on 16 vCPUs, summing to 7.5 h.", "r²SCAN+rVV10 single point, with its SCF unconverged, 2 runs (24 atoms, 100 k-points, spin-polarised): 59 min to 1.7 h each on 16 vCPUs (Intel Xeon).", "r²SCAN+rVV10 single point (24 atoms, 100 k-points, spin-polarised): 4.1 h on 32 vCPUs (Intel Xeon).", "phonopy, phonon spectrum and thermal properties from given force constants (6 atoms): 2 s on 4 vCPUs (Intel Xeon).", "Together these used 294 vCPU-hours."]}}